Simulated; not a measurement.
{"formula": "LaAgCu2F8", "space_group": "I-4", "property": "relaxed structure and formation energy", "method": {"name": "r²SCAN+U (U = 3 eV on Cu)", "program": "dft", "known_error": "On oxides, oxysalts and halides of mono- and divalent Cu in our tests, each left out of the fit of its elements' energies, it missed measured formation enthalpies by 0.02 eV per atom on average. Its competing phases and elements may have used any of our builds. Put on one zero, their energies agreed within 0.13 meV per atom in nine of ten, but about one magnetic run in fifty ended in another state."}, "notes": ["A learned potential took the relaxation's first steps, and DFT finished it. No distortion of lower symmetry was looked for, except any that an order of spins or orbitals brings, so the crystal may be unstable against one.", "The hull is built from a list of measured and predicted phases of these elements, in the same method. Most of those were relaxed by a learned potential and then loosely by DFT, which in a few left the potential's cell as it was.", "The energies of the metals with a U, and of O₂, F₂ and Cl₂, each have a shift that is fitted to measured formation enthalpies.", "A label such as Cu1 counts that element's sites, in the structure's order.", "The formation energy is relative to fcc Ag, double hcp La, Cu's fitted energy and F₂'s fitted energy.", "Our list of phases has no other structure of this formula, so none was compared.", "In our tests on five chlorides and bromides, the gap in r²SCAN with a U was up to 1.5 eV too narrow. We have tested no fluoride, whose gap may be several eV too narrow.", "r²SCAN+U can choose the wrong magnetic order, or give one to a crystal that really has none.", "Where Cu is beyond divalent, the gap and the moments can be false: r²SCAN with a U gave both to LaCuO₃, whose films are paramagnetic metals (Wang et al., arXiv:2504.07369, 2025)."], "caution": "Some of these results are doubtful; see the notes after them.", "values": {"formation_energy_eV_per_atom": -2.554, "energy_above_hull_meV_per_atom": 93, "band_gap_eV": 1.71, "gap_is_direct": false, "least_direct_gap_eV": 1.78, "density_g_per_cm3": 5.22, "volume_Å3_per_atom": 13.95, "magnetic_order": "ferromagnetic", "kind_of_order_is_decided_in_this_method": false, "net_moment_μB_per_formula_unit": 2.0, "dimensions_of_bonding": 3, "is_polar": false, "nearest_neighbours_Å": {"Cu–F": 1.89, "La–F": 2.4, "Ag–F": 2.51}, "neighbours": {"Ag": "8 F (4 at 2.51 and 4 at 2.58 Å) [distorted AgF₈ triangular dodecahedron]", "La": "8 F (4 at 2.40 and 4 at 2.46 Å)", "Cu1": "4 F at 1.89 Å [CuF₄, with angles of 95 and 147°]", "Cu2": "4 F at 1.89 Å [CuF₄, with angles of 93 and 151°]", "F1": "1 Cu at 1.89 Å, 1 La at 2.46 Å and 1 Ag at 2.51 Å", "F2": "1 Cu at 1.89 Å, 1 La at 2.40 Å and 1 Ag at 2.58 Å"}, "shortest_distances_of_other_pairs_Å": {"Ag–La": 3.85, "Ag–Cu": 3.85, "La–Cu": 3.85, "Cu–Cu": 3.85}, "lowest_mixture_of_other_formulas": [{"formula": "AgCuF3", "space_group": "P-1", "share_of_atoms": 0.417, "formation_energy_eV_per_atom": -1.607, "structure_is_from": "the Materials Project"}, {"formula": "LaF3", "space_group": "P-3c1", "share_of_atoms": 0.333, "formation_energy_eV_per_atom": -4.524, "structure_is_from": "the Materials Project"}, {"formula": "CuF2", "space_group": "P2_1/c", "share_of_atoms": 0.25, "formation_energy_eV_per_atom": -1.878, "structure_is_from": "the Materials Project"}], "energy_above_that_mixture_meV_per_atom": 93}, "structure": {"cell": {"a": 5.682, "c": 10.367}, "sites": [["Ag", "2a", 0, 0, 0], ["La", "2c", 0, 0.5, 0.25], ["Cu", "2b", 0, 0, 0.5], ["Cu", "2d", 0, 0.5, 0.75], ["F", "8g", 0.1205, 0.2949, 0.4482], ["F", "8g", 0.1437, 0.7882, 0.795]], "relaxed_in": "r²SCAN+U (U = 3 eV on Cu)", "before_relaxation": {"source": "a calculated one from the Alexandria database", "space_group": "I-4", "cell": {"a": 5.705, "c": 10.703}, "sites": [["Ag", "2a", 0, 0, 0], ["La", "2c", 0, 0.5, 0.25], ["Cu", "2b", 0, 0, 0.5], ["Cu", "2d", 0, 0.5, 0.75], ["F", "8g", 0.1266, 0.2938, 0.4434], ["F", "8g", 0.1497, 0.7866, 0.7985]]}}, "notes_on_the_results": {"notes": ["Another state ties with parallel spins, which are shown by convention.", "The lowest orders that were compared lie within 1 meV per magnetic atom of each other, so in this method the crystal would order only below about 10 K, if at all, unless other pairs of spins couple more strongly.", "Through its 8 F, Ag shares edges with 4 La, and corners with 8 Cu. Through its 8 F, La shares edges with 4 Ag, and corners with 8 Cu. Through its 4 F, each Cu shares corners with 4 Ag and 4 La.", "The magnetic order is undecided, since the lowest states are too close to rank with confidence.", "The gap depends on the order: in r²SCAN+U and on the same k-points, another state, with opposed spins and no net moment, has a gap that is 0.06 eV wider.", "Occupations of the d shells' natural orbitals, out of 1 for each spin, with U = 3 eV on Cu: Cu1, majority 1.00 × 2, 0.99 × 3 and minority 1.00 × 2, 0.99 × 2, 0.23; Cu2, majority 1.00 × 2, 0.99 × 3 and minority 1.00 × 2, 0.99 × 2, 0.23.", "The electrons with a U may settle in several states, and this is the lowest that a search found in this cell.", "The band gap is indirect, from the zone-boundary point k = (0.5, 0, 0.5) to Γ. Both edges of the gap belong to the minority spin. The least direct gap within one spin lies at a point near k = (0.22, 0.35, 1). Here k is in the reciprocal axes of the conventional cell."]}, "run_times": {"relaxation_and_ground_state": ["The learned potential PET-MAD, first guess at the structure, which DFT may not use (12 atoms): 11 s on 4 vCPUs (Intel Xeon).", "r²SCAN+U single point, 8 runs (12 atoms): from 9 s (4×4×4 k-mesh, light settings) to 34 s (245 k-points, spin-polarised) on 4 vCPUs (AMD EPYC), summing to 2.1 min.", "r²SCAN+U single point, 8 runs (spin-polarised): from 15 s (24 atoms, 32 k-points, light settings) to 53 s (24 atoms, 128 k-points) on 16 vCPUs (AMD EPYC), summing to 3.0 min.", "r²SCAN+U search for the lowest filling of the orbitals, 2 runs (12 atoms, 16 k-points, spin-polarised, light settings): 13 to 31 s each on 4 vCPUs (AMD EPYC).", "r²SCAN+U relaxation (12 atoms, 4×4×4 k-mesh, spin-polarised, 7 steps): 18 s on 16 vCPUs (AMD EPYC).", "r²SCAN+U single point with band energies, 3 runs (12 atoms, 256 k-points, spin-polarised): from 14 s (bands at 15 k-points) to 20 s (bands at 45 k-points) on 16 vCPUs (AMD EPYC), summing to 54 s.", "Together these used 79 vCPU-minutes."]}}